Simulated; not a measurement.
{"material": "amorphous SiO₂/largely crystalline HfO₂ with an oxide layer of 50% Bi and 50% Rb", "family": "dipole layers between amorphous silica and largely crystalline hafnia", "design": {"dopant": "Rb", "codopant": "Bi", "share": 50}, "added_cations_1e14_per_cm2": {"Bi": 3.63, "Rb": 3.63}, "method": "Learned potentials made this structure. NEP89 quenched the two films, and PET-MAD relaxed them, and then, with every mass set to 25 u, melted the middle of the stack at 5000 K, held it at 3200 K for 4.5 ps, cooled it to 1400 K in 9 ps and then to 100 K, and relaxed it. r²SCAN at 500 eV (PAW, Γ point, dipole correction) then relaxed it for up to 12 steps, towards 0.12 eV/Å. Atoms tagged 0 stayed where the potentials put them, and those tagged 2 moved as one body. The undoped stacks' and crystalline oxides' values were calculated beforehand in the DFT code, with the same PAW files. A threshold shift is the vacuum step of a blank, which is the same stack with a layer of HfO₂, less this stack's.", "check_against_measurements": "This method missed its check: for six elements, differences between mean shifts were 0.32 V off, where 0.25 was allowed and predicting no change gives 0.44. That supports a large change's direction, and not its size. The other quantities are unchecked. No measured shift was compared for Bi. No measured shift was compared for Rb.", "limits": "There is no silicon channel, gate metal or fixed charge, and the layer was put at the interface by hand. The potentials have no explicit long-range electrostatics. PET-MAD's energies favour large dipoles more than r²SCAN's do, so it probably exaggerates differences between layers. The slab's free faces can set its gap. The melt's height is fixed by an assumed volume for each oxide, which the added thickness mostly repeats.", "note": "This is one small glass. Its step scatters from glass to glass by 0.6 to 1.2 V, depending on the layer, so only the mean of many is a prediction. A state's shares are as the DFT code divides it among the atoms, and another division would give other shares.", "zero_of_the_shifts": "The blank only adds HfO₂ to HfO₂, which should shift nothing, yet its vacuum step lies 0.26 ± 0.05 V from that of the stack with no layer, for an unknown cause. So the zero of these shifts is unsure by about that much, and those from the blank were mostly more negative than the measured ones.", "threshold_shift_of_all_cells_V": {"mean": -1.422, "standard_error": 0.084, "cells": 125, "mean_from_the_stack_with_no_layer": -1.171}, "r2SCAN": {"vacuum_step_hafnia_less_silica_eV": 1.097, "slab_gap_eV": 2.483, "highest_filled_state_shares": {"O": 0.95, "Si": 0.0, "Hf": 0.04, "Bi": 0.01, "Rb": 0.0}, "lowest_empty_state_shares": {"O": 0.48, "Si": 0.04, "Hf": 0.0, "Bi": 0.48, "Rb": 0.0}, "threshold_shift_V": -2.716, "largest_force_left_eV_per_angstrom": 0.081, "dopants": {"Bi": {"effective_coordination_number": 3.48, "oxygen_bond_angstrom": 2.171, "share_of_its_oxygens_on_Si": 0.67, "share_of_its_oxygens_on_Hf": 0.4}, "Rb": {"effective_coordination_number": 6.18, "oxygen_bond_angstrom": 2.942, "share_of_its_oxygens_on_Si": 0.67, "share_of_its_oxygens_on_Hf": 0.42}}, "Si_O_Si_bridges": 43, "oxygens_on_one_Si": 11, "O_O_bonds": 0}, "structure_from_the_learned_potentials": {"cell_angstrom": [10.5, 10.5, 30.0], "elements": "O O O O O O Si Si O Si Si O Si Si O O O Si O O O O O Si O Si O O O O O O Si O O Si Si Si O Si O O O O Si O O O Si O O Si Si Si O Si O O O Si O Si O O O Si O O O Si O O O Hf O Hf O O Hf O O O O O Hf Hf O O O O O O Hf O Hf O O O O Hf O O O O O O Hf Hf Hf Hf O O Hf O O O Hf Hf O O O Hf O O O Hf Hf Hf O Hf O O O Hf Hf O O Hf O O O O O Hf O O O Bi Rb Bi O Rb O O Rb Rb O Bi O Bi", "tags": "0100101101011100000011111000011001011101100101010000111000100011111111112112211222121222121121121111222111121211222221222121222221211211121121111111111111111111", "positions_angstrom": [[6.141, 8.973, 7.654], [9.931, 4.164, 13.061], [9.391, 1.949, 9.413], [10.166, 5.298, 6.607], [3.733, 7.326, 10.922], [6.963, 2.756, 8.766], [8.342, 3.203, 9.575], [4.948, 9.79, 16.319], [1.742, 6.793, 5.835], [4.807, 8.487, 10.592], [8.683, 5.002, 7.214], [6.398, 9.477, 17.045], [8.364, 3.969, 12.701], [0.887, 0.667, 14.387], [5.403, 3.307, 6.808], [3.148, 7.397, 8.012], [1.824, 9.548, 8.336], [3.17, 6.574, 6.608], [3.683, 3.306, 8.786], [4.172, 9.455, 9.403], [5.288, 9.385, 11.904], [7.581, 2.866, 13.584], [0.959, 7.854, 10.31], [2.848, 3.544, 10.14], [5.891, 7.406, 10.037], [0.199, 6.823, 6.358], [8.494, 9.266, 6.93], [4.538, 7.1, 5.879], [6.724, 8.22, 5.358], [3.156, 5.151, 10.28], [0.902, 5.246, 15.055], [7.877, 6.436, 6.992], [0.592, 8.653, 8.924], [3.243, 2.503, 11.287], [10.077, 9.801, 9.407], [9.043, 0.414, 9.88], [0.055, 7.19, 11.584], [5.973, 8.925, 13.351], [7.638, 0.006, 9.168], [6.066, 5.736, 12.968], [1.701, 10.026, 15.175], [3.407, 5.007, 6.859], [8.854, 4.558, 8.787], [0.914, 6.438, 12.74], [5.357, 8.448, 6.297], [7.669, 5.427, 12.898], [4.016, 9.436, 6.639], [1.756, 1.31, 13.163], [8.147, 7.855, 6.148], [7.968, 3.675, 6.528], [6.979, 1.038, 6.82], [7.304, 10.127, 7.641], [2.813, 2.534, 12.898], [4.748, 6.077, 10.239], [5.215, 9.444, 14.69], [4.506, 4.257, 7.775], [0.11, 7.644, 7.76], [5.345, 5.358, 8.688], [5.966, 7.318, 13.343], [3.329, 9.028, 8.087], [9.567, 7.525, 5.38], [6.842, 2.643, 7.156], [8.128, 3.495, 11.122], [8.806, 0.301, 11.469], [9.621, 8.358, 12.189], [9.002, 9.771, 12.727], [1.232, 3.478, 9.961], [7.521, 9.508, 13.371], [5.417, 5.291, 11.542], [0.81, 4.949, 13.476], [9.886, 5.971, 10.757], [4.189, 2.355, 13.649], [10.357, 3.535, 24.64], [3.484, 9.178, 19.358], [10.377, 7.61, 20.61], [10.355, 10.226, 23.115], [5.106, 9.107, 22.827], [8.572, 0.02, 18.951], [4.946, 6.26, 20.477], [5.105, 6.385, 22.628], [5.106, 3.856, 22.818], [6.853, 3.536, 24.637], [3.194, 10.322, 21.032], [8.605, 9.111, 22.822], [5.296, 1.552, 20.536], [6.855, 4.974, 23.108], [10.358, 6.342, 24.58], [10.353, 1.092, 24.592], [6.867, 5.558, 21.027], [1.604, 9.106, 22.823], [10.332, 5.139, 21.013], [3.458, 2.293, 20.218], [1.604, 7.633, 24.212], [8.798, 2.678, 18.784], [3.544, 1.89, 17.982], [8.606, 3.861, 22.826], [6.976, 2.646, 20.579], [10.411, 2.466, 20.848], [3.276, 7.584, 20.572], [6.766, 9.459, 19.065], [5.113, 1.135, 22.631], [8.605, 6.388, 22.625], [3.352, 8.782, 24.642], [2.338, 0.308, 18.667], [5.488, 5.323, 18.829], [5.012, 0.125, 19.108], [6.912, 3.909, 18.635], [1.605, 2.387, 24.216], [8.666, 6.4, 20.507], [5.105, 7.635, 24.214], [8.244, 7.996, 19.297], [1.352, 2.58, 18.728], [10.358, 4.972, 23.108], [3.356, 6.339, 24.584], [1.61, 6.383, 22.626], [10.354, 8.783, 24.639], [3.355, 10.22, 23.114], [10.102, 9.064, 19.222], [6.855, 6.342, 24.583], [6.856, 8.784, 24.64], [8.606, 1.14, 22.631], [1.675, 1.311, 20.424], [1.607, 3.854, 22.822], [4.451, 0.816, 16.479], [3.357, 3.533, 24.639], [3.356, 4.972, 23.109], [8.604, 7.638, 24.21], [5.107, 2.388, 24.213], [3.358, 1.091, 24.583], [8.655, 1.427, 20.442], [1.601, 1.134, 22.633], [5.429, 8.073, 19.572], [1.609, 8.269, 18.808], [6.856, 10.226, 23.116], [10.379, 3.877, 19.381], [10.485, 10.425, 20.741], [3.292, 5.166, 20.994], [8.606, 2.388, 24.217], [6.881, 0.016, 20.93], [5.378, 2.553, 18.555], [6.86, 1.093, 24.591], [0.404, 1.863, 15.364], [1.207, 5.364, 18.794], [1.611, 6.468, 20.398], [2.04, 3.97, 13.069], [5.425, 4.969, 14.237], [8.696, 5.193, 18.925], [0.857, 5.411, 9.349], [5.831, 1.594, 11.348], [5.866, 3.025, 14.987], [6.992, 4.032, 16.69], [8.486, 0.92, 16.337], [3.824, 8.826, 17.078], [2.994, 3.257, 16.597], [4.106, 5.857, 16.571], [8.175, 6.698, 16.471], [10.158, 9.018, 17.18], [1.507, 8.38, 16.476], [9.989, 10.464, 13.791], [0.955, 3.577, 16.498]]}, "structure_after_r2SCAN": {"cell_angstrom": [10.5, 10.5, 30.0], "elements": "O O O O O O Si Si O Si Si O Si Si O O O Si O O O O O Si O Si O O O O O O Si O O Si Si Si O Si O O O O Si O O O Si O O Si Si Si O Si O O O Si O Si O O O Si O O O Si O O O Hf O Hf O O Hf O O O O O Hf Hf O O O O O O Hf O Hf O O O O Hf O O O O O O Hf Hf Hf Hf O O Hf O O O Hf Hf O O O Hf O O O Hf Hf Hf O Hf O O O Hf Hf O O Hf O O O O O Hf O O O Bi Rb Bi O Rb O O Rb Rb O Bi O Bi", "tags": "0100101101011100000011111000011001011101100101010000111000100011111111112112211222121222121121121111222111121211222221222121222221211211121121111111111111111111", "positions_angstrom": [[6.141, 8.973, 7.654], [10.01, 4.167, 13.005], [9.391, 1.949, 9.413], [10.166, 5.298, 6.607], [3.787, 7.307, 10.902], [6.963, 2.756, 8.766], [8.345, 3.203, 9.574], [4.912, 9.722, 16.117], [1.742, 6.793, 5.835], [4.85, 8.472, 10.544], [8.683, 5.002, 7.214], [6.385, 9.411, 16.78], [8.441, 3.936, 12.698], [0.954, 0.601, 14.286], [5.403, 3.307, 6.808], [3.148, 7.397, 8.012], [1.824, 9.548, 8.336], [3.17, 6.574, 6.608], [3.683, 3.306, 8.786], [4.172, 9.455, 9.403], [5.384, 9.374, 11.805], [7.684, 2.83, 13.58], [0.994, 7.844, 10.279], [2.856, 3.524, 10.144], [5.916, 7.394, 9.964], [0.199, 6.823, 6.358], [8.494, 9.266, 6.93], [4.538, 7.1, 5.879], [6.724, 8.22, 5.358], [3.158, 5.142, 10.28], [1.046, 5.288, 14.94], [7.877, 6.436, 6.992], [0.592, 8.653, 8.924], [3.277, 2.429, 11.212], [10.077, 9.801, 9.407], [9.045, 0.415, 9.88], [0.083, 7.171, 11.536], [6.014, 8.871, 13.252], [7.638, 0.006, 9.168], [6.13, 5.68, 12.907], [1.77, 9.93, 15.005], [3.407, 5.007, 6.859], [8.854, 4.558, 8.787], [1.002, 6.41, 12.621], [5.357, 8.448, 6.297], [7.737, 5.395, 12.863], [4.016, 9.436, 6.639], [1.773, 1.251, 13.028], [8.147, 7.855, 6.148], [7.968, 3.675, 6.528], [6.979, 1.038, 6.82], [7.304, 10.127, 7.641], [2.846, 2.466, 12.826], [4.789, 6.064, 10.223], [5.146, 9.384, 14.494], [4.506, 4.257, 7.775], [0.11, 7.644, 7.76], [5.345, 5.358, 8.688], [6.022, 7.268, 13.223], [3.329, 9.028, 8.087], [9.567, 7.525, 5.38], [6.842, 2.643, 7.156], [8.162, 3.483, 11.118], [8.802, 0.28, 11.457], [9.629, 8.314, 12.14], [9.025, 9.73, 12.692], [1.237, 3.473, 9.959], [7.554, 9.457, 13.34], [5.489, 5.243, 11.471], [0.909, 4.935, 13.388], [9.908, 5.972, 10.686], [4.217, 2.303, 13.57], [10.331, 3.412, 24.337], [3.458, 9.085, 19.062], [10.363, 7.5, 20.291], [10.329, 10.103, 22.812], [5.08, 8.984, 22.524], [8.553, -0.085, 18.66], [4.91, 6.178, 20.188], [5.079, 6.262, 22.325], [5.08, 3.733, 22.515], [6.827, 3.413, 24.335], [3.163, 10.212, 20.736], [8.579, 8.988, 22.519], [5.275, 1.449, 20.265], [6.829, 4.851, 22.805], [10.332, 6.219, 24.277], [10.327, 0.969, 24.289], [6.842, 5.393, 20.684], [1.578, 8.983, 22.52], [10.311, 5.042, 20.72], [3.427, 2.183, 19.944], [1.578, 7.51, 23.909], [8.763, 2.577, 18.53], [3.52, 1.818, 17.752], [8.58, 3.738, 22.523], [6.956, 2.551, 20.327], [10.38, 2.358, 20.58], [3.232, 7.479, 20.257], [6.735, 9.367, 18.794], [5.087, 1.012, 22.328], [8.579, 6.265, 22.322], [3.326, 8.659, 24.339], [2.302, 0.221, 18.388], [5.422, 5.266, 18.52], [4.983, 0.049, 18.823], [6.869, 3.864, 18.498], [1.579, 2.264, 23.914], [8.646, 6.311, 20.226], [5.079, 7.512, 23.912], [8.201, 7.905, 19.039], [1.328, 2.491, 18.455], [10.332, 4.849, 22.806], [3.33, 6.216, 24.281], [1.584, 6.26, 22.323], [10.328, 8.66, 24.336], [3.329, 10.097, 22.811], [10.059, 8.952, 18.924], [6.829, 6.219, 24.28], [6.83, 8.661, 24.338], [8.58, 1.017, 22.328], [1.646, 1.197, 20.153], [1.581, 3.731, 22.519], [4.417, 0.747, 16.247], [3.331, 3.41, 24.336], [3.33, 4.849, 22.806], [8.578, 7.515, 23.907], [5.081, 2.265, 23.91], [3.332, 0.968, 24.28], [8.636, 1.307, 20.164], [1.575, 1.01, 22.331], [5.403, 7.992, 19.307], [1.582, 8.186, 18.49], [6.83, 10.103, 22.813], [10.328, 3.766, 19.129], [10.448, 10.314, 20.446], [3.265, 5.06, 20.676], [8.58, 2.265, 23.914], [6.855, -0.081, 20.633], [5.37, 2.487, 18.304], [6.834, 0.97, 24.288], [0.493, 1.793, 15.254], [1.175, 5.251, 18.48], [1.595, 6.342, 20.103], [2.096, 3.927, 12.94], [5.478, 4.898, 14.144], [8.688, 5.108, 18.652], [0.92, 5.401, 9.341], [5.887, 1.608, 11.428], [5.92, 2.973, 14.969], [7.033, 3.981, 16.527], [8.527, 0.864, 16.117], [3.817, 8.732, 16.852], [3.023, 3.242, 16.398], [4.036, 5.855, 16.302], [8.114, 6.638, 16.216], [10.078, 8.831, 16.874], [1.473, 8.239, 16.238], [10.035, 10.41, 13.718], [0.992, 3.562, 16.357]]}, "run_times": ["melt and quench of 2 cells with the learned potential PET-MAD, 64 runs (160 atoms): 1,852 to 6,949 s each on 4 vCPUs (AMD EPYC, Intel Xeon).", "r²SCAN relaxation, 125 runs (160 atoms): 99 to 931 s each on 16 vCPUs (AMD EPYC, Intel Xeon).", "HSE06 single point, 3 runs (160 atoms): 389 to 431 s each on 16 vCPUs (AMD EPYC)."]}